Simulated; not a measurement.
{"material": "Ni3Sn", "structure_type": "space group P6_3/mmc", "space_group": "P6_3/mmc (194)", "method": "Plane-wave PAW DFT, on a perfect, fully ordered crystal. r²SCAN, PBEsol and RPBE each relaxed it at 0 K within its space group, and searched its primitive cell for a lower electronic or magnetic state. Each keeps its own lattice. The main method is r²SCAN, whose lattice and moments any further method takes, with no such search. Spin–orbit coupling is left out unless it's named. The linearised Boltzmann equation was solved with harmonic phonons and their couplings from density-functional perturbation theory. It leaves out thermal expansion, anharmonicity, defects, and scattering by other electrons or by spins. A mean resistivity is that of the mean conductivity. A mean free path is the Fermi surface's ρλ over the resistivity, unless it's weighted by the current.", "lab_check": "This method missed its lab check. At room temperature the main method differed from the measured phonon-limited resistivities of 10 compounds by a factor of 1.6 on average (7 too low). Studies of one compound can differ by 70%. It differed from 16 less certain values, most of which include defects' resistance, by a factor of 1.9 on average (15 too low).", "conventional_cell_by_method": {"r²SCAN": {"a_A": 5.2449, "c_A": 4.2072}, "PBEsol": {"a_A": 5.2311, "c_A": 4.1927}, "RPBE": {"a_A": 5.3622, "c_A": 4.2955}}, "primitive_cell_in_r²SCAN": {"vectors_A": [[5.2449, 0.0, 0.0], [-2.6225, 4.5422, 0.0], [0.0, 0.0, 4.2072]], "fractional_sites": [["Ni", 0.8405, 0.681, 0.25], ["Ni", 0.319, 0.1595, 0.25], ["Ni", 0.8405, 0.1595, 0.25], ["Ni", 0.1595, 0.319, 0.75], ["Ni", 0.681, 0.8405, 0.75], ["Ni", 0.1595, 0.8405, 0.75], ["Sn", 0.3333, 0.6667, 0.25], ["Sn", 0.6667, 0.3333, 0.75]]}, "by_method": {"r²SCAN": {"resistivity_uohm_cm": {"295 K": {"along a": 16.9, "along c": 6.91, "mean": 11.4}, "373 K": {"along a": 21.7, "along c": 8.79, "mean": 14.6}, "673 K": {"along a": 39.9, "along c": 16.0, "mean": 26.6}}, "at_295_K": {"mean_free_path_nm": {"along a": 11.5, "along c": 10.8}, "current_weighted_mean_free_path_nm": {"along a": 12.7, "along c": 12.1}}, "on_the_0_K_Fermi_surface": {"electron_phonon_coupling": 0.161, "transport_coupling": {"along a": 0.169, "along c": 0.169}, "log_mean_phonon_meV": 17.9, "squared_plasma_energy_eV2": {"along a": 11.2, "along c": 27.1}}}, "PBEsol": {"resistivity_uohm_cm": {"295 K": {"along a": 16.0, "along c": 6.35, "mean": 10.6}, "373 K": {"along a": 20.7, "along c": 8.13, "mean": 13.7}, "673 K": {"along a": 38.1, "along c": 14.8, "mean": 25.0}}, "at_295_K": {"mean_free_path_nm": {"along a": 12.1, "along c": 11.6}, "current_weighted_mean_free_path_nm": {"along a": 13.4, "along c": 12.9}}, "on_the_0_K_Fermi_surface": {"electron_phonon_coupling": 0.148, "transport_coupling": {"along a": 0.156, "along c": 0.155}, "log_mean_phonon_meV": 18.1, "squared_plasma_energy_eV2": {"along a": 10.9, "along c": 26.9}}}, "RPBE": {"resistivity_uohm_cm": {"295 K": {"along a": 19.6, "along c": 7.58, "mean": 12.8}, "373 K": {"along a": 25.1, "along c": 9.61, "mean": 16.3}, "673 K": {"along a": 46.0, "along c": 17.6, "mean": 29.9}}, "at_295_K": {"mean_free_path_nm": {"along a": 10.6, "along c": 10.1}, "current_weighted_mean_free_path_nm": {"along a": 11.6, "along c": 11.3}}, "on_the_0_K_Fermi_surface": {"electron_phonon_coupling": 0.159, "transport_coupling": {"along a": 0.167, "along c": 0.165}, "log_mean_phonon_meV": 16.4, "squared_plasma_energy_eV2": {"along a": 9.58, "along c": 24.0}}}, "r²SCAN with spin–orbit coupling": {"resistivity_uohm_cm": {"295 K": {"along a": 17.4, "along c": 7.17, "mean": 11.8}, "373 K": {"along a": 22.4, "along c": 9.15, "mean": 15.1}, "673 K": {"along a": 41.2, "along c": 16.6, "mean": 27.6}}, "at_295_K": {"mean_free_path_nm": {"along a": 11.3, "along c": 10.7}, "current_weighted_mean_free_path_nm": {"along a": 12.6, "along c": 12.0}}, "on_the_0_K_Fermi_surface": {"electron_phonon_coupling": 0.162, "transport_coupling": {"along a": 0.17, "along c": 0.17}, "log_mean_phonon_meV": 17.9, "squared_plasma_energy_eV2": {"along a": 10.9, "along c": 26.0}}}}, "mean_resistivity_at_295_K": {"range_across_methods_as_percent_of_their_mean": 19.0, "over_copper's_in_the_same_functional": {"r²SCAN": 6.88, "PBEsol": 6.56, "RPBE": 6.88, "r²SCAN with spin–orbit coupling": 7.12}}, "convergence_in_r²SCAN_at_295_K": {"meshes": {"electrons": [12, 12, 15], "phonons": [3, 3, 3], "scattering": [12, 12, 16]}, "compared_with": "only a scattering mesh of half the divisions", "largest_change_of_the_resistivity_along_an_axis_percent": -0.9}, "run_times": ["r²SCAN relaxation of the crystal, with a search for lower electronic states, in the DFT code (8 atoms): 53 s on 32 vCPUs (AMD EPYC).", "PBEsol relaxation of the crystal, with a search for lower electronic states, in the DFT code (8 atoms): 49 s on 32 vCPUs (AMD EPYC 9755).", "RPBE relaxation of the crystal, with a search for lower electronic states, in the DFT code (8 atoms): 33 s on 32 vCPUs (AMD EPYC).", "r²SCAN phonons and phonon-limited resistivity, in the DFT code (8 atoms): 116 s on one H100.", "PBEsol phonons and phonon-limited resistivity, in the DFT code, 2 runs (8 atoms): 619 to 1,711 s each on 32 vCPUs (AMD EPYC, Intel Xeon).", "RPBE phonons and phonon-limited resistivity, in the DFT code (8 atoms): 2,475 s on 32 vCPUs (Intel Xeon).", "r²SCAN with spin–orbit coupling phonons and phonon-limited resistivity, in the DFT code, 2 runs (8 atoms): 6,143 to 9,651 s each on 32 vCPUs (AMD EPYC, Intel Xeon).", "r²SCAN phonons and phonon-limited resistivity, in the DFT code (8 atoms): 780 s on 32 vCPUs (AMD EPYC).", "RPBE phonons and phonon-limited resistivity, in the DFT code (8 atoms): 61 s on one H100."]}